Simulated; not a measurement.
{"formula": "YSi2", "space_group": "P6/mmm", "property": "relaxed structure and ground state", "method": {"name": "r²SCAN0", "program": "dft", "in_general": "The crystal is relaxed with density functional theory in a plane-wave PAW code, using r²SCAN0, a hybrid of r²SCAN with a quarter of exact exchange, with spin. DFT starts from a learned potential's guess (PET-MAD or PET-OMat) where that lies near the starting structure, and from the starting structure too where the guess goes far. A few collinear magnetic orders are tried wherever a moment survives, and the relaxation keeps the starting symmetry unless such an order lowers it. All this is at 0 K, for perfectly ordered crystals, without zero-point energy, spin–orbit coupling, a Hubbard U or long-range dispersion forces. Here r²SCAN relaxes each crystal first and searches its magnetic orders. r²SCAN0 then relaxes it again on a coarser k-mesh, and its energy is corrected to the usual mesh by the change that r²SCAN shows between the two. In HSE06, where we tested it, that leaves an error of about 2 meV per atom in an insulator, and up to 20 in a metal. Where both functionals give a crystal no moments and a gap of over 0.15 eV, and r²SCAN shows that the coarser mesh displaces its structure, that is corrected in the same way.", "caveats": ["The real crystal lacks some of its Si. This is the ideal structure, with none missing."]}, "notes": ["r²SCAN0 began from r²SCAN's result, and ran on a coarser k-mesh. Its energy is corrected to the usual mesh by the change that r²SCAN shows between the two, which in a metal leaves it uncertain by 5 to 20 meV per atom."], "structure": {"cell": {"a": 4.022, "c": 4.016}, "sites": [["Y", "1a", 0, 0, 0], ["Si", "2d", "1/3", "2/3", 0.5]], "relaxed_in": "r²SCAN0", "starting_structure": "a calculated one from the Materials Project", "before_relaxation": {"space_group": "P6/mmm", "cell": {"a": 4.075, "c": 3.99}, "sites": [["Y", "1a", 0, 0, 0], ["Si", "2d", "1/3", "2/3", 0.5]]}}, "values": {"volume_Å3_per_atom": 18.75, "density_g_per_cm3": 4.28, "formation_energy_eV_per_atom": -0.502, "band_gap_eV": 0.0, "magnetic_order": "none"}, "notes_on_the_results": {"notes": ["Relaxed YSi₂: space group P6/mmm, 3 atoms in the primitive cell, 18.75 Å³ per atom, 4.28 g/cm³", "Neighbours: Y has 12 Si at 3.07 Å. Si has 3 Si at 2.32 Å and 6 Y at 3.07 Å.", "Formation energy: −0.502 eV per atom, from hcp Y (space group P6_3/mmc, antiferromagnetic in the lowest state that our search found in r²SCAN0, unlike the real metal) and Si (space group Fd-3m).", "Magnetism: no moments. No lower state with moments came from a search in r²SCAN.", "r²SCAN had relaxed the crystal to 19.10 Å³ per atom.", "Band gap (r²SCAN0): none, so it is a metal."]}, "run_times": {"this_calculation": ["r²SCAN single point, 13 runs: from 3 s (3 atoms, 9×9×9 k-mesh, spin-polarised, light settings) to 10 s (3 atoms, 17×17×17 k-mesh) on 4 vCPUs, summing to 60 s.", "r²SCAN relaxation, 2 runs (3 atoms): 5 s (810 k-points, 4 steps) and 15 s (4,352 k-points, 5 steps) on 4 vCPUs (Intel Xeon 6975P-C).", "r²SCAN0 relaxation (3 atoms, 8×8×8 k-mesh, 8 steps): 2.8 min on 16 vCPUs (Intel Xeon).", "Together these used 50 vCPU-minutes."]}}